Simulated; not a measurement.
{"formula": "ScNiB4", "space_group": "Pbam", "property": "surface energy and work function", "of": {"face": "(1 0 0)", "termination": "B, with ScNiB2 at 0.48 Å beneath it as cut"}, "method": {"name": "r²SCAN on a slab", "program": "dft", "known_error": "In our r²SCAN tests, work functions were 0.2 eV too low on average and up to 0.7 (37 faces of 16 crystals), and five elements' mean surface energies within 21% of measurement; compounds' are untested."}, "notes": ["The slab has no spin, so any moment that Ni would take up at the face is left out.", "The surface stress is rough: in our test on one face of a metal, it went from 0.8 to 1.9 N/m with the mesh and the thickness.", "The slab is bare and stoichiometric. A learned potential (PET-OMat) chose its cut and starting positions, from which r²SCAN relaxed it. A reconstruction may have been missed, and no other thickness was tried."], "structure": {"cell": {"a": 5.776, "b": 11.199, "c": 3.236}, "sites": [["Sc", "4g", 0.1269, 0.1504, 0], ["Ni", "4g", 0.1346, 0.4116, 0], ["B", "4h", 0.0211, 0.6937, 0.5], ["B", "4h", 0.1159, 0.5488, 0.5], ["B", "4h", 0.1343, 0.9675, 0.5], ["B", "4h", 0.2111, 0.8135, 0.5]], "relaxed_in": "r²SCAN", "starting_structure": "a calculated one from the Materials Project", "slab": {"atoms": 48, "thickness_A": 11.6, "surface_cell": {"a": 3.24, "b": 11.2, "gamma": 90.0}}}, "values": {"surface_energy_J_per_m2": 3.06, "work_function_eV": 4.68, "tensile_surface_stress_averaged_over_directions_N_per_m": 0.5, "outer_atoms_move_out_from_slab_middle_A": {"B": -0.28}}, "ground_state": {"method": "r²SCAN", "program": "dft", "energy_above_hull_meV_per_atom": 0, "magnetic_order": "none"}, "notes_on_the_results": {"notes": ["The cut breaks 33.1 Sc–B (2.47 to 2.64 Å), 22.1 Ni–B (2.15 to 2.19 Å), 16.6 Sc–Ni (2.93 to 3.01 Å), 11.0 B–B (1.71 to 1.79 Å) and 5.5 Sc–Sc (3.65 Å) bonds per nm², for the two new faces together.", "Another cut of this face gives 3.04 J/m²."]}, "run_times": {"this_property": ["The learned potential PET-OMat, first guess at the structure, which DFT may not use (24 atoms): 11 s on 4 vCPUs (AMD EPYC).", "The learned potential PET-OMat, screening and relaxations of candidate slabs, 4 runs: from 54 s (at most 112 atoms, 1 face) to 4.8 min (at most 112 atoms, 11 faces) on 16 vCPUs (AMD EPYC), summing to 10 min.", "r²SCAN relaxation in a fixed cell, 4 runs (cell with vacuum): from 25 s (24 atoms, 84 k-points, 6 steps) to 2.6 min (120 atoms, 20 k-points, 6 steps) on 16 vCPUs (AMD EPYC), summing to 4.9 min.", "r²SCAN single point, 7 runs: from 19 s (24 atoms, 1,020 k-points) to 2.5 min (120 atoms, 35 k-points, cell with vacuum) on 16 vCPUs (AMD EPYC), summing to 5.8 min.", "Together these used 5.6 vCPU-hours.", "These runs were for 4 cuts of its faces together."]}}